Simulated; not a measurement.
{"formula": "Zr3Rh2PdZnAl2", "space_group": "Amm2", "property": "relaxed structure and formation energy", "method": {"name": "r²SCAN", "program": "dft", "known_error": "On alloys and other crystals with few anions or none in our tests, it missed measured formation enthalpies by 0.05 eV per atom and volumes by 1.5% on average. Its competing phases and elements may have used any of our builds. Put on one zero, their energies agreed within 0.13 meV per atom in nine of ten, but about one magnetic run in fifty ended in another state."}, "notes": ["A learned potential took the relaxation's first steps, and DFT finished it. No distortion of lower symmetry was looked for, except any that an order of spins or orbitals brings, so the crystal may be unstable against one.", "The hull is built from a list of measured and predicted phases of these elements, in the same method. Most of those were relaxed by a learned potential and then loosely by DFT, which in a few left the potential's cell as it was.", "In our tests the cohesive energies of 22 transition metals missed by 0.4 eV per atom on average, and a compound carries its elements' errors in proportion.", "The states at the Fermi level are averaged over about 0.1 eV.", "A label such as Zr1 counts that element's sites, in the structure's order.", "Our list of phases has no other structure of this formula, so none was compared."], "structure": {"cell": {"a": 3.43, "b": 12.399, "c": 7.259}, "sites": [["Zr", "2a", 0, 0, 0], ["Zr", "4d", 0, 0.2015, 0.3811], ["Rh", "4e", 0.5, 0.1705, 0.0828], ["Pd", "2a", 0, 0, 0.5871], ["Zn", "2b", 0.5, 0, 0.3179], ["Al", "4e", 0.5, 0.1283, 0.7195]], "relaxed_in": "r²SCAN", "before_relaxation": {"source": "a calculated one from the Open Quantum Materials Database", "space_group": "Amm2", "cell": {"a": 3.472, "b": 12.432, "c": 7.275}, "sites": [["Zr", "2a", 0, 0, 0], ["Zr", "4d", 0, 0.2009, 0.3815], ["Rh", "4e", 0.5, 0.1701, 0.0827], ["Pd", "2a", 0, 0, 0.5919], ["Zn", "2b", 0.5, 0, 0.3192], ["Al", "4e", 0.5, 0.1301, 0.7205]]}}, "values": {"formation_energy_eV_per_atom": -0.823, "energy_above_hull_meV_per_atom": 1, "cohesive_energy_eV_per_atom": 5.35, "band_gap_eV": 0.0, "states_at_fermi_level_per_eV_per_atom": 0.51, "unenhanced_sommerfeld_coefficient_mJ_per_K2_per_mol_of_atoms": 1.19, "density_g_per_cm3": 7.59, "volume_Å3_per_atom": 17.15, "magnetic_order": "none", "dimensions_of_bonding": 3, "is_polar": true, "nearest_neighbours_Å": {"Pd–Al": 2.53, "Pd–Zn": 2.6, "Rh–Al": 2.68, "Zr–Rh": 2.76}, "neighbours": {"Zr1": "4 Rh at 2.79 Å, 2 Zn at 2.87 Å, 1 Pd at 3.00 Å, 4 Al at 3.10 Å and 2 Zr at 3.43 Å", "Zr2": "4 Rh (2 at 2.76 and 2 at 2.79 Å), 1 Pd at 2.91 Å, 4 Al (2 at 2.96 and 2 at 3.13 Å), 2 Zn at 3.07 Å and 2 Zr at 3.43 Å", "Rh": "2 Al at 2.68 and 2.69 Å, 1 Zn at 2.72 Å and 6 Zr (2 at 2.76 and 4 at 2.79 Å)", "Pd": "4 Al at 2.53 Å, 2 Zn at 2.60 Å and 3 Zr (2 at 2.91 and 1 at 3.00 Å)", "Zn": "2 Pd at 2.60 Å, 2 Rh at 2.72 Å and 6 Zr (2 at 2.87 and 4 at 3.07 Å)", "Al": "2 Pd at 2.53 Å, 2 Rh at 2.68 and 2.69 Å and 6 Zr (2 at 2.96, 2 at 3.10 and 2 at 3.13 Å)"}, "shortest_distances_of_other_pairs_Å": {"Al–Al": 3.18, "Zn–Al": 3.32, "Rh–Rh": 3.43, "Pd–Pd": 3.43, "Zn–Zn": 3.43}, "lowest_mixture_of_other_formulas": [{"formula": "Zr3Rh2PdAl3", "space_group": "P-62m", "share_of_atoms": 0.625, "formation_energy_eV_per_atom": -0.891, "structure_is_from": "OQMD"}, {"formula": "ZrRhZn", "space_group": "Cmcm", "share_of_atoms": 0.25, "formation_energy_eV_per_atom": -0.735, "structure_is_from": "Alexandria"}, {"formula": "Zr3Pd3Zn2Al", "space_group": "Amm2", "share_of_atoms": 0.125, "formation_energy_eV_per_atom": -0.667, "structure_is_from": "OQMD"}], "energy_above_that_mixture_meV_per_atom": 1}, "notes_on_the_results": {"notes": ["The formation energy is relative to ω-Zr (lower in r²SCAN than its usual form), fcc Rh, fcc Pd (ferromagnetic in r²SCAN, unlike the real metal; the moments lower that metal by about 10 meV per Pd atom), hcp Zn and fcc Al.", "No lower state came from starting with parallel or opposed spins."]}, "run_times": {"relaxation_and_ground_state": ["The learned potential PET-MAD, first guess at the structure, which DFT may not use (9 atoms): 12 s on 4 vCPUs (AMD EPYC).", "r²SCAN single point, 9 runs (9 atoms): from 13 s (224 k-points, light settings) to 31 s (576 k-points) on 4 vCPUs (AMD EPYC), summing to 2.9 min.", "r²SCAN single point, 4 runs (spin-polarised, light settings): from 11 s (9 atoms, 224 k-points) to 22 s (18 atoms, 5×5×5 k-mesh) on 16 vCPUs (AMD EPYC), summing to 70 s.", "r²SCAN relaxation (9 atoms, 240 k-points, 5 steps): 12 s on 16 vCPUs (AMD EPYC).", "r²SCAN single point with band energies (9 atoms, 288 k-points, bands at 228 k-points): 20 s on 16 vCPUs (AMD EPYC).", "Together these used 40 vCPU-minutes."]}}